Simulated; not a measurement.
{"film": "amorphous Al₂SiO₅", "guest": "Mo", "method": "Plane-wave PAW DFT in our DFT code, at Γ, in fixed periodic cells with one added atom of the guest. Many starts were proposed by a learned potential, and r²SCAN found every structure here, with a cutoff of 330 eV, coarse grids and a held total spin. Energies are single points at those structures, with a free spin and the program's search for lower electronic states, in r²SCAN, r²SCAN+rVV10 and PBEsol at 570 eV, and in HSE06 and DD-PBE0 at 510 eV. (The cutoffs are smooth, and the program's warnings quote their upper ends, 10% higher.) Another method may prefer another site, spin or path than r²SCAN's. DD-PBE0 is PBE0 with 1/ε∞ of exact exchange, here 0.39. A full shell with a wide gap was tested for a magnetic state only in r²SCAN. There is no spin–orbit coupling, and no thermal or zero-point term. A cell's highest filled and lowest empty Kohn–Sham levels are given where they lie at the guest, shifted for its images, which can put them outside the gap.", "cells": "The film is modelled by 6 periodic cells, with no surface, which were chosen from 8 for a low energy, a wide gap and few dangling bonds. First the learned potential PET-MAD-S 1.6 quenched them from the melt at a median rate of about 70 K/ps, with springs to keep hot anions from pairing. r²SCAN, in an earlier build of our DFT code, then aged each by keeping whichever of over 100 local disturbances lowered it, and r²SCAN+rVV10 relaxed it to zero stress. This record uses 2 of them.", "check_against_measurements": "We found no measured energy of solution or charge level to check these against. Ten ions' bonds in silica, two silicate glasses and As₂Se₃ were a mean of 3.7% from those in X-ray absorption, and mostly too long, which missed our mark of 3%. The measured ions have compensating charges nearby, which these lack, and six are in a glass of another composition.", "known_errors": "Cells scatter by a median 0.14 eV, and in 10 trials another seed's first search moved the stablest energy by a mean of 0.15 eV (each about 6% of a typical one), and at worst by 0.65 eV. In cells four times as large, 9 energies at charge +1 moved by a mean of 0.02 eV (about 1%), 16 at +2 by 0.10 eV (2%), and 10 at higher charges by 0.25 eV (5%), and at worst by 0.53 eV. About a tenth of charged sites have a potential that is centred away from the guest, and can be further off. VASP's r²SCAN, at the same structures, differed from 21 energies of solution by a mean of 0.04 eV (1.5%). A search twice as hard found a site over 0.1 eV lower for 16 of 81 charges, and ended that much higher for 3. Real films have rarer and deeper sites, and other defects, than a few small cells do, and their density may differ.", "film_alone": {"atoms_in_a_cell": {"Al": 28, "O": 70, "Si": 14}, "density_g_per_cm3": 2.85, "r²SCAN_permittivity_at_Γ_as_a_median_of_three_cells": {"static": 6.53, "optical": 2.55}, "gap_at_Γ_eV": {"r²SCAN": 4.64, "r²SCAN+rVV10": 4.55, "PBEsol": 3.92, "HSE06": 5.75, "DD-PBE0": 7.94}}, "definitions": "An energy of solution is that of moving one atom from its own crystal (bcc Mo, relaxed in each semilocal method on a dense mesh), or from the vacuum, to the lowest site found in a cell. Any electrons go to or from the middle of that method's gap. A real contact sets another Fermi level, and each eV higher adds the charge × 1 eV, so a negative energy needn't mean that the metal dissolves. A charge is the whole cell's, and needn't be the guest's oxidation state. Its images are corrected by Kumagai and Oba's scheme. Charges from 0 to +3 were tried. A learned potential relaxed over 100 starts in a cell, in its voids and its bonds, and at each charge r²SCAN relaxed the lowest few and some others. In cell 1 r²SCAN also started from low sites found there for In and Mg. In cell 2 r²SCAN also started from low sites found there for Ir and In. The guest replaces no atom, so a slow reaction with the film could end lower. A charge has values only if r²SCAN leaves no loose electron, hole or spin in the film in at least half of the cells, though the film's own bonds may take up or give a pair of electrons. A level under 0 or over the gap lies in a band. Two of the film's atoms count as bonded up to 0.33 Å over their covalent radii's sum, unless both are Si, Ge, B or P and they share two or more N, O or C neighbours. A bond is listed as broken or made only if their distance also changes by over 0.5 Å, and a metal's contacts with metals, Si or Ge aren't listed.", "stablest_charge_at_mid-gap": {"r²SCAN": "+2", "r²SCAN+rVV10": "+2", "PBEsol": "+2", "HSE06": "+2", "DD-PBE0": "+2"}, "its_mean_energy_of_solution_eV": {"from_its_crystal": {"r²SCAN": 2.5, "r²SCAN+rVV10": 2.34, "PBEsol": 3.36}, "from_the_free_atom": {"r²SCAN": -3.11, "r²SCAN+rVV10": -3.65, "PBEsol": -3.76, "HSE06": -3.42, "DD-PBE0": -3.97}}, "references'_moments_μB": {"the_free_atom": 6.0}, "mean_charge_levels_over_the_valence_edge_eV": {"r²SCAN": {"+3/+2": 1.81, "+2/0": 2.83}, "r²SCAN+rVV10": {"+3/+2": 1.8, "+2/0": 2.81}, "PBEsol": {"+3/+2": 1.77, "+2/0": 2.42}, "HSE06": {"+3/+2": 2.66, "+2/0": 3.75}, "DD-PBE0": {"+3/+2": 3.83, "+2/0": 5.2}}, "methods_agree_on": {"the_stablest_charge": true, "the_sign_from_its_crystal": true, "the_sign_from_the_free_atom": true}, "by_charge": {"0": {"mean_from_its_crystal_eV": {"r²SCAN": 3.53, "r²SCAN+rVV10": 3.42, "PBEsol": 4.26}, "mean_from_the_free_atom_eV": {"r²SCAN": -2.09, "r²SCAN+rVV10": -2.57, "PBEsol": -2.85, "HSE06": -1.66, "DD-PBE0": -1.52}, "r²SCAN_lowest_sites": {"cell 1": {"from_its_crystal_eV": 3.29, "film's_bonds_changed": {"broken": {"Al–O": 13, "Si–O": 1}, "made": {"Al–O": 11}}, "neighbours_Å": "O 2.12, O 2.19, O 2.22, O 2.23", "guest's_Bader_charge_e": 1.47, "cell's_moment_μB": 4.0, "guest's_Hirshfeld_moment_μB": 3.43, "highest_filled_level": {"over_the_film's_valence_edge_eV": 1.17, "share_on_the_guest": 0.78}, "lowest_empty_level": {"over_the_film's_valence_edge_eV": 4.16, "share_on_the_guest": 0.57}, "atoms_within_3.6_Å_of_the_guest_xyz": "O -1.59 0.62 1.26; O -1.18 -0.03 -1.84; O 1.01 -1.25 -1.54; O 0.89 -0.30 2.02; Si -0.03 -0.81 -2.75; Al -2.39 -1.07 1.26; O -0.02 2.88 -0.40; O -1.05 -2.01 2.17; O -2.59 -1.92 -0.20; O 2.93 1.26 -1.09; Si 0.16 -1.32 3.12; Si 1.84 0.92 2.70; O 2.93 1.10 1.57"}, "cell 2": {"from_its_crystal_eV": 3.77, "film's_bonds_changed": {"broken": {"Al–O": 3, "Si–O": 3}, "made": {"Al–O": 3}}, "neighbours_Å": "O 1.88, O 2.09, O 2.19, Si 2.40, Si 2.52", "guest's_Bader_charge_e": 1.38, "cell's_moment_μB": 2.0, "guest's_Hirshfeld_moment_μB": 1.56, "highest_filled_level": {"over_the_film's_valence_edge_eV": 1.96, "share_on_the_guest": 0.62}, "lowest_empty_level": {"over_the_film's_valence_edge_eV": 3.74, "share_on_the_guest": 0.61}, "atoms_within_3.6_Å_of_the_guest_xyz": "O 0.87 1.65 -0.17; O -0.15 -1.30 1.63; O -0.55 -1.73 -1.22; Si -1.59 0.90 -1.55; Si -1.77 0.90 1.55; O 1.48 -1.00 -2.52; Al -0.21 -1.17 -2.90; O -0.88 1.14 2.90; O -2.66 -0.47 1.84; O -1.05 0.48 -3.08; Al -0.42 -3.31 -0.41; Al -1.73 -2.05 2.17; O -2.00 2.48 -1.39; Al 0.77 3.39 -0.20; Al 0.66 -1.34 3.19"}}}, "+1": {"mean_from_its_crystal_eV": {"r²SCAN": 3.4, "r²SCAN+rVV10": 3.27, "PBEsol": 4.01}, "mean_from_the_free_atom_eV": {"r²SCAN": -2.21, "r²SCAN+rVV10": -2.71, "PBEsol": -3.1, "HSE06": -2.15, "DD-PBE0": -2.24}, "r²SCAN_lowest_sites": {"cell 1": {"from_its_crystal_eV": 3.38, "charge_correction_in_that_eV": 0.31, "film's_bonds_changed": {"broken": {"Al–O": 1}, "made": {"Al–O": 2}}, "neighbours_Å": "O 2.17, O 2.18, O 2.26, O 2.28, Al 2.52", "guest's_Bader_charge_e": 0.84, "cell's_moment_μB": 3.0, "guest's_Hirshfeld_moment_μB": 2.65, "highest_filled_level": {"over_the_film's_valence_edge_eV": 2.03, "share_on_the_guest": 0.53}, "atoms_within_3.6_Å_of_the_guest_xyz": "O 1.12 -1.18 -1.43; O -1.56 0.78 1.31; O 0.79 -0.33 2.10; O -1.06 -0.16 -2.02; Al -2.05 -0.99 1.08; Si 0.17 -0.97 -2.77; O -0.21 2.99 -0.09; O -2.86 -1.61 -0.40; O -1.28 -2.01 2.40; Si 1.75 0.89 2.82; O 2.95 1.58 -0.83; Si -0.07 -1.25 3.21; Al -2.89 -0.34 -1.97; O 2.86 1.15 1.71; Al 2.05 -2.65 -1.22"}, "cell 2": {"from_its_crystal_eV": 3.42, "charge_correction_in_that_eV": 0.31, "film's_bonds_changed": "none", "neighbours_Å": "O 2.20, O 2.22, O 2.24, O 2.35", "guest's_Bader_charge_e": 0.82, "cell's_moment_μB": 3.0, "guest's_Hirshfeld_moment_μB": 2.58, "highest_filled_level": {"over_the_film's_valence_edge_eV": 2.06, "share_on_the_guest": 0.51}, "lowest_empty_level": {"over_the_film's_valence_edge_eV": 3.88, "share_on_the_guest": 0.68}, "atoms_within_3.6_Å_of_the_guest_xyz": "O 0.76 0.54 2.00; O -1.66 -1.43 0.41; O 0.95 2.00 -0.30; O -0.26 -0.14 -2.33; Al -0.81 2.50 -0.31; O 2.25 -0.55 -1.74; Si 1.03 -1.20 -2.55; Al -2.94 -0.25 0.77; O 0.71 -2.48 -1.67; Al -0.61 1.53 2.60; O 2.21 -1.53 1.56; O -1.30 2.27 -1.97; Si -1.53 0.91 -2.78; Si 2.21 -0.12 2.47; O -1.02 2.86 1.49; O -0.01 -3.37 0.76; Al 0.83 -2.66 2.11"}}}, "+2": {"mean_from_its_crystal_eV": {"r²SCAN": 2.5, "r²SCAN+rVV10": 2.34, "PBEsol": 3.36}, "mean_from_the_free_atom_eV": {"r²SCAN": -3.11, "r²SCAN+rVV10": -3.65, "PBEsol": -3.76, "HSE06": -3.42, "DD-PBE0": -3.97}, "r²SCAN_lowest_sites": {"cell 1": {"from_its_crystal_eV": 2.34, "charge_correction_in_that_eV": 0.66, "film's_bonds_changed": {"broken": {"Al–O": 6, "Si–O": 1}, "made": {"Al–O": 3, "Si–O": 1}}, "neighbours_Å": "O 2.14, O 2.15, O 2.29, O 2.32, O 2.73", "guest's_Bader_charge_e": 1.43, "cell's_moment_μB": 4.0, "guest's_Hirshfeld_moment_μB": 3.38, "highest_filled_level": {"over_the_film's_valence_edge_eV": 1.25, "share_on_the_guest": 0.74}, "atoms_within_3.6_Å_of_the_guest_xyz": "O 1.72 -0.35 1.23; O -0.35 1.79 1.14; O 0.60 -2.15 -0.49; O -1.40 0.69 -1.71; O 0.71 2.26 -1.36; Si -0.27 1.63 -2.46; O 0.17 -1.96 2.34; Al 1.80 -2.27 1.12; Al 0.66 3.03 0.24; Al -1.11 -2.97 -0.74; O 0.31 0.25 -3.24; O -2.03 -1.86 -1.80; O -3.32 -0.11 0.06; Si -0.41 1.78 2.82; Al 2.91 0.97 1.55; O 2.31 2.44 0.77; Si -1.43 -2.26 2.22; Al -1.47 -0.66 -3.09; O -1.80 -2.93 0.82; O -2.43 -0.96 2.44; Al 1.54 -2.59 -1.93; O 0.36 0.62 3.51"}, "cell 2": {"from_its_crystal_eV": 2.66, "charge_correction_in_that_eV": 1.03, "film's_bonds_changed": {"broken": {"Al–O": 4, "Si–O": 1}, "made": {"Al–O": 2, "Si–O": 1}}, "neighbours_Å": "O 2.09, O 2.16, O 2.23, O 2.26, O 2.58", "guest's_Bader_charge_e": 1.47, "cell's_moment_μB": 4.0, "guest's_Hirshfeld_moment_μB": 3.37, "highest_filled_level": {"over_the_film's_valence_edge_eV": 0.87, "share_on_the_guest": 0.74}, "atoms_within_3.6_Å_of_the_guest_xyz": "O -0.72 1.95 -0.21; O 1.12 -0.05 -1.85; O 0.93 -2.02 0.18; O -1.15 0.69 1.82; O -0.97 -1.49 -1.87; Si -1.11 2.28 1.37; Al 2.46 -1.36 0.75; O 2.97 0.17 0.05; Si 0.32 -1.17 -2.75; O -2.20 -2.03 0.50; Si -2.38 -1.88 -1.10; O -0.49 -1.53 2.98; Si -1.48 -0.29 3.10; O 2.25 -0.94 2.44; Al -1.08 2.97 -1.59; Si 0.41 -3.57 0.07"}}}, "+3": {"mean_from_its_crystal_eV": {"r²SCAN": 3.01, "r²SCAN+rVV10": 2.81, "PBEsol": 3.55}, "mean_from_the_free_atom_eV": {"r²SCAN": -2.6, "r²SCAN+rVV10": -3.17, "PBEsol": -3.57, "HSE06": -3.21, "DD-PBE0": -3.84}, "r²SCAN_lowest_sites": {"cell 1": {"from_its_crystal_eV": 2.5, "charge_correction_in_that_eV": 1.46, "film's_bonds_changed": {"broken": {"Al–O": 6, "Si–O": 1}, "made": {"Al–O": 7, "Si–O": 1}}, "neighbours_Å": "O 2.04, O 2.06, O 2.14, O 2.18, O 2.28, O 2.77", "guest's_Bader_charge_e": 1.92, "cell's_moment_μB": 3.0, "guest's_Hirshfeld_moment_μB": 2.51, "highest_filled_level": {"over_the_film's_valence_edge_eV": 0.49, "share_on_the_guest": 0.67}, "lowest_empty_level": {"over_the_film's_valence_edge_eV": 2.65, "share_on_the_guest": 0.64}, "atoms_within_3.6_Å_of_the_guest_xyz": "O 0.87 -1.01 1.54; O 1.18 1.50 0.77; O 0.98 -1.05 -1.59; O -0.87 1.62 -1.17; O -1.41 1.24 1.30; O -0.45 -2.73 -0.08; Al 2.05 0.42 1.97; Al -1.04 2.69 0.31; Si -1.89 1.10 -2.36; Al 0.64 -2.80 -1.46; O -1.22 -0.26 -3.05; Al 0.55 -2.89 1.54; Al 0.43 -0.88 -3.35; Si -1.49 1.22 2.96; O 3.47 -0.15 0.89"}, "cell 2": {"from_its_crystal_eV": 3.52, "charge_correction_in_that_eV": 2.11, "film's_bonds_changed": {"broken": {"Al–O": 3, "Si–O": 1}, "made": {"Si–O": 1}}, "neighbours_Å": "O 2.12, O 2.14, O 2.24, O 2.24, O 2.25, O 2.29", "guest's_Bader_charge_e": 1.98, "cell's_moment_μB": 3.0, "guest's_Hirshfeld_moment_μB": 2.56, "highest_filled_level": {"over_the_film's_valence_edge_eV": 0.01, "share_on_the_guest": 0.7}, "lowest_empty_level": {"over_the_film's_valence_edge_eV": 2.65, "share_on_the_guest": 0.55}, "atoms_within_3.6_Å_of_the_guest_xyz": "O 1.40 -0.52 -1.51; O -1.62 0.62 1.25; O 0.05 -2.16 0.60; O 1.71 -0.52 1.36; O -1.77 0.13 -1.38; O 0.12 2.24 0.45; Si 1.54 -2.18 1.32; Al -1.53 2.37 1.03; Al 0.76 -0.89 -3.17; Al -2.84 -0.40 1.93; O -1.03 -1.60 -3.00; Al 1.57 3.03 1.06; Al -2.98 1.41 -1.39; Al -1.41 -3.14 1.03"}}}}, "doubts": ["The cells are too small for a higher charge, which may be stabler.", "Some of these results are doubtful; see the notes after them."], "notes_on_the_results": {"doubts": ["At charge 0, the cells' sites rank quite differently in PBEsol and DD-PBE0 than in r²SCAN, so the mean there is probably too high, and its levels unsure."]}, "run_times": ["the guest's starting places, by geometry alone, 2 runs: 8 s each on 4 vCPUs (Intel Xeon).", "relaxations with a learned potential, and not DFT, 16 runs (113 atoms): 8 to 22 s each on one shared H100.", "relaxations at each charge, in r²SCAN at the searches' cutoff, in our DFT code, 2 runs (113 atoms): 213 to 290 s each on one H100.", "relaxations at each charge, in r²SCAN at the searches' cutoff, in our DFT code, 10 runs (113 atoms): 700 to 1,805 s each on 4 vCPUs (AMD EPYC 9755).", "relaxations of the film with the guest taken out, in r²SCAN at the searches' cutoff, in our DFT code, 4 runs (112 atoms): 175 to 470 s each on 4 vCPUs (AMD EPYC 9755).", "single points in r²SCAN, with the search for lower states, in our DFT code, 4 runs (112 atoms): 49 to 115 s each on 8 vCPUs (AMD EPYC 9755).", "single points in r²SCAN, then r²SCAN+rVV10, then PBEsol, with the search for lower states, in our DFT code, 10 runs (112 to 113 atoms): 40 to 510 s each on 8 vCPUs (AMD EPYC, AMD EPYC 9755, Intel Xeon).", "single points in HSE06, then DD-PBE0, with the search for lower states, in our DFT code, 2 runs (112 atoms): 13 to 15 s each on one H200.", "single points in HSE06, then DD-PBE0, with the search for lower states, in our DFT code, 8 runs (113 atoms): 27 to 55 s each on one H100.", "the free atom in r²SCAN, in our DFT code (1 atoms): 24 s on 8 vCPUs (AMD EPYC).", "the free atom in r²SCAN+rVV10, in our DFT code (1 atoms): 32 s on 8 vCPUs (AMD EPYC).", "the free atom in PBEsol, in our DFT code (1 atoms): 15 s on 8 vCPUs (AMD EPYC).", "the free atom in HSE06, in our DFT code (1 atoms): 23 s on 8 vCPUs (AMD EPYC).", "the free atom in DD-PBE0, in our DFT code (1 atoms): 85 s on 8 vCPUs (Intel Xeon).", "the guest's own crystal, relaxed in r²SCAN, in our DFT code (1 atoms): 11 s on 8 vCPUs (AMD EPYC).", "the guest's own crystal, relaxed in r²SCAN+rVV10, in our DFT code (1 atoms): 14 s on 8 vCPUs (AMD EPYC).", "the guest's own crystal, relaxed in PBEsol, in our DFT code (1 atoms): 8 s on 8 vCPUs (AMD EPYC)."]}